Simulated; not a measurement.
{"reaction": "Ca(allyl)2 → Ca(allyl) + allyl", "what": "Loss of allyl from bis(allyl)calcium as a radical, in the gas", "ligands": {"allyl": "allyl"}, "about": "Each species is calculated as one uncharged molecule in vacuum, in its lowest form found, whatever its form in a real solid, liquid or vapour. Molecules are chosen to fill series, and some have never been made.", "series": ["Loss of allyl from M(allyl)2 as a radical, in the gas", "Loss of X from CaX2 as a radical, in the gas"], "method": {"program": "Our DFT code, in Gaussian basis sets, with all electrons and scalar relativity (X2C).", "structures": "Shapes, conformers and spins were searched with the learned potential OrbMol-v2. The lowest few of each spin were then relaxed in PBE0-D3(BJ), which also gave the harmonic vibrations. That used x2c-TZVPPall on C and H, and the energies' basis on other atoms.", "energies": "Single points on those structures, each with a search for lower electronic states, in x2c-TZVPPall (quadruple zeta from K on) with added diffuse functions, and with no counterpoise correction. Open shells are unrestricted, and so is a singlet where that lowers it. Each species has the spin that is lowest in ωB97M-V, which is the main method. ωB97M(2) is a double hybrid.", "CCSD(T)": "On restricted Hartree–Fock orbitals, in x2c-TZVPPall, plus MP2's change on going to x2c-QZVPPall with added diffuse functions. Hf to Hg instead have cc-pwCVTZ-PP and cc-pwCVQZ-PP, with core potentials. The valence is correlated, with any shells just under it, and the rest is frozen. It isn't extrapolated to a complete basis. Where CCSD(T)'s reference wasn't Hartree–Fock's lowest determinant, both runs of MP2 kept that reference, by maximum overlap. ", "ωB97M-V in PySCF": "A repeat in a second code, PySCF, on the same structures, in def2-TZVPPD, which has core potentials beyond Kr and otherwise no relativity.", "thermal_terms": "An ideal gas at 1 bar, of rigid rotors with PBE0-D3(BJ)'s unscaled harmonic vibrations. The entropy of modes under about 100 cm⁻¹ is damped by Grimme's formula. Only one conformer counts, so entropies and free energies of floppy molecules are rough. All the methods share these terms, and the spin–orbit shift.", "charges_and_bond_orders": "Intrinsic charges and spin populations come from our DFT code's own form of intrinsic atomic orbitals, and bond orders are Wiberg–Mayer indices in similar orbitals.", "spin_orbit_coupling": "Only degenerate radicals' first-order lowering is counted, from their PBE0 orbitals, or for a free atom from our DFT code's built-in PBE atom."}, "check_against_measurements": "This reaction counts as unchecked, as the check had too few cases like it. On 36 measured main-group bond enthalpies (nearly all to H, halogens or alkyls, and none of them to Ga or In), ωB97M-V is off by a mean of 10 kJ/mol (3.1%), and passes the marks that were set beforehand.", "check_of_the_search": "Of 139 random reactions that were searched again, with 2.5 times the effort and other random starts, 0 of 263 species and 2 of 32 saddles came out over 4 kJ/mol lower. The largest fall in a barrier was 41 kJ/mol (13%). The reaction enthalpies moved by a mean of 0.1 kJ/mol (0.04%). That leaves out 1 whose repeat hadn't ended.", "doubts": ["Some of these results are doubtful; see the notes after them."], "products_less_reactants": {"enthalpy_at_298_K_kJ_per_mol": {"ωB97M-V": 259.5, "PBE0-D3(BJ)": 241.0, "r²SCAN-D4": 239.4, "ωB97M(2)": 241.1, "CCSD(T)": 247.1, "ωB97M-V in PySCF": 258.2}, "agreement": "The 6 values agree on its sign. They span 20 kJ/mol, or 8% of ωB97M-V's.", "its_parts_kJ_per_mol": {"ωB97M-V electronic energy": 264.7, "spin–orbit shift": 0.0, "PBE0-D3(BJ) zero-point energy": -5.2, "heating to 298 K": 0.0}, "PBE0-D3(BJ)_entropy_at_298_K_J_per_mol_K": 169, "ωB97M-V_Gibbs_energy_at_1_bar_kJ_per_mol": {"298 K": 209, "500 K": 173, "700 K": 137}, "D3(BJ)_dispersion's_part_of_PBE0's_value_kJ_per_mol": 7.7}, "the_broken_bond_in_PBE0-D3(BJ)": {"ligand": "allyl", "binds": "by 3 of its 3 possible donor atoms", "distances_Å": {"Ca–C": [2.535, 2.541, 2.559]}, "sum_of_those_bonds'_orders": 0.4, "ligand's_intrinsic_charge_e": -0.94, "ligand's_Bader_charge_e": -0.75, "electronic_energy_to_part_the_unrelaxed_fragments_kJ_per_mol": 269, "their_relaxation_afterwards_kJ_per_mol": {"the rest": 0, "the ligand": -23}}, "ceilings_on_the_rate": {"method": "A rough ceiling, as no path was searched: the equilibrium constant, times the rate at which the two products would rejoin if every collision of hard spheres 5 Å across did so, and at most kT/h. A barrier to rejoining, a change of spin or the need to line up makes the real rate lower, perhaps by powers of ten. It's the forward rate alone, in the high-pressure limit, so a small molecule at a reactor's pressure can be far slower, and a surface far faster. The rates aren't checked against measurements, and an error of 10 kJ/mol changes one 8-fold at 300 °C. The methods share their entropies, whose error can be tenfold too, and isn't in the spread.", "200 °C": {"log10_of_the_rate_per_s": {"ωB97M-V": -9.7, "PBE0-D3(BJ)": -7.7, "r²SCAN-D4": -7.5, "ωB97M(2)": -7.7, "CCSD(T)": -8.4}, "spread_across_methods_in_powers_of_ten": 2.2, "in_ωB97M-V": {"set_by": "the products' parting", "ΔH_kJ_per_mol": 257, "log10_of_the_prefactor_of_exp(−ΔH/RT)_per_s": 18.6}}, "300 °C": {"log10_of_the_rate_per_s": {"ωB97M-V": -4.7, "PBE0-D3(BJ)": -3.0, "r²SCAN-D4": -2.9, "ωB97M(2)": -3.0, "CCSD(T)": -3.6}, "spread_across_methods_in_powers_of_ten": 1.8, "in_ωB97M-V": {"set_by": "the products' parting", "ΔH_kJ_per_mol": 256, "log10_of_the_prefactor_of_exp(−ΔH/RT)_per_s": 18.6}}, "400 °C": {"log10_of_the_rate_per_s": {"ωB97M-V": -1.2, "PBE0-D3(BJ)": 0.2, "r²SCAN-D4": 0.4, "ωB97M(2)": 0.2, "CCSD(T)": -0.2}, "spread_across_methods_in_powers_of_ten": 1.6, "in_ωB97M-V": {"set_by": "the products' parting", "ΔH_kJ_per_mol": 254, "log10_of_the_prefactor_of_exp(−ΔH/RT)_per_s": 18.5}}}, "species": [{"species": "Ca(allyl)2", "name": "bis(allyl)calcium", "formula": "C6H10Ca", "spin": "singlet", "starts_relaxed": {"by the learned potential": 32, "by DFT, until clearly higher": 1}, "in_PBE0-D3(BJ)": {"bonds_to_the_centre": [{"ligand": "allyl", "count": 2, "binds": "by 3 of its 3 possible donor atoms", "distances_Å": {"Ca–C": [2.535, 2.541, 2.559]}, "sum_of_those_bonds'_orders": 0.4, "ligand's_intrinsic_charge_e": -0.94}], "angles_degrees": {"allyl–Ca–allyl": [174]}, "centre's_charge_e": {"intrinsic": 1.87, "Bader": 1.51}, "dipole_moment_D": 0.81, "highest_filled_level_eV": -5.41, "orbital_gap_eV": 4.42, "zero_point_energy_kJ_per_mol": 357.4, "entropy_at_298_K_J_per_mol_K": 394, "strongest_harmonic_infrared_bands_[cm⁻¹,km/mol]": [[659, 337], [721, 90], [789, 285], [1265, 146], [1581, 444]], "atoms_Å": "Ca 0.000 0.000 0.000; C 1.471 1.728 -1.141; C 2.326 0.680 -0.822; C 2.497 0.089 0.426; H 1.422 2.104 -2.154; H 1.186 2.440 -0.363; H 2.762 0.145 -1.667; H 3.198 -0.725 0.551; H 2.301 0.678 1.325; C -2.147 0.396 1.296; C -2.256 -0.900 0.806; C -2.108 -1.311 -0.515; H -2.354 1.238 0.632; H -2.281 0.594 2.351; H -2.271 -1.694 1.555; H -2.219 -2.355 -0.775; H -2.323 -0.604 -1.319"}}, {"species": "Ca(allyl)", "name": "(allyl)calcium", "formula": "C3H5Ca", "spin": "doublet", "⟨S²⟩_in_ωB97M-V": 0.751, "starts_relaxed": {"by the learned potential": 24, "by DFT, until clearly higher": 1}, "in_PBE0-D3(BJ)": {"bonds_to_the_centre": [{"ligand": "allyl", "count": 1, "binds": "by 3 of its 3 possible donor atoms", "distances_Å": {"Ca–C": [2.525, 2.526, 2.545]}, "sum_of_those_bonds'_orders": 0.45, "ligand's_intrinsic_charge_e": -0.97}], "centre's_charge_e": {"intrinsic": 0.97, "Bader": 0.78}, "centre's_intrinsic_spin_population": 0.95, "dipole_moment_D": 0.74, "highest_filled_level_eV": -3.84, "orbital_gap_eV": 2.17, "zero_point_energy_kJ_per_mol": 178.4, "entropy_at_298_K_J_per_mol_K": 306, "strongest_harmonic_infrared_bands_[cm⁻¹,km/mol]": [[296, 26], [724, 25], [792, 133], [1267, 32], [1578, 66]], "atoms_Å": "Ca 0.000 0.000 0.000; C -0.013 2.423 -0.710; C 0.794 1.777 -1.639; C 0.455 0.660 -2.395; H -1.098 2.389 -0.827; H 0.364 3.269 -0.152; H 1.855 2.027 -1.606; H 1.176 0.215 -3.068; H -0.591 0.482 -2.650"}}, {"species": "allyl", "name": "allyl radical", "formula": "C3H5", "smiles": "[CH2]C=C", "spin": "doublet", "⟨S²⟩_in_ωB97M-V": 0.783}], "notes_on_the_results": {"doubts": ["Our DFT code warned of allyl in CCSD(T) (reference not lowest), so that method's value is less sure."]}, "run_times": ["search over shapes, conformers and spins, with the learned potential OrbMol-v2, 3 runs (8 to 17 atoms): 24 to 122 s each on 4 vCPUs (AMD EPYC).", "PBE0-D3(BJ) relaxations and vibrations, in our DFT code (17 atoms): 100 s on 8 vCPUs (AMD EPYC).", "single points in four functionals, with PBE0's charges and bond orders, in our DFT code (17 atoms): 120 s on 8 vCPUs (AMD EPYC).", "PBE0-D3(BJ) relaxations and vibrations, in our DFT code, 2 runs (8 to 9 atoms): 36 to 149 s each on 4 vCPUs (AMD EPYC).", "single points in four functionals, with PBE0's charges and bond orders, in our DFT code, 2 runs (8 to 9 atoms): 14 to 178 s each on 4 vCPUs (AMD EPYC).", "CCSD(T) in a triple-zeta basis, and MP2 in a quadruple-zeta one, in our DFT code (17 atoms): 200 s on 16 vCPUs (AMD EPYC).", "CCSD(T) in a triple-zeta basis, and MP2 in a quadruple-zeta one, in our DFT code, 3 runs (8 to 9 atoms): 27 to 117 s each on 8 vCPUs (AMD EPYC).", "PBE0-D3(BJ) single points of the two unrelaxed fragments, in our DFT code (9 atoms): 11 s on 4 vCPUs (AMD EPYC)."]}